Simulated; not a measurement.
{"formula": "La4YSb5", "space_group": "I4/m", "property": "plasma frequency and Fermi velocity", "method": {"name": "r²SCAN+rVV10", "program": "The DFT code and BoltzTraP2 26.3.1", "known_error": "In our tests on 28 metals, its plasma frequencies missed the measured ones by 13% in the median and were mostly too high, most of all in the magnets Fe and FeSn, at 1.7 and 2.6 times the measured."}, "notes": ["BoltzTraP2 interpolated the bands from 282 irreducible k-points. The sums over the Fermi surface are at 300 K, without spin–orbit coupling. The plasma frequency is Drude's, unscreened. All electrons are taken to have one mean free path λ, which isn't calculated. Correlations that make electrons heavier are left out."], "caution": "Some of these results are doubtful; see the notes after them.", "values": {"plasma_frequency_eV": 1.19, "rms_fermi_velocity_1e5_m_per_s": 4.63, "resistivity_times_mean_free_path_1e-16_ohm_m2": 165, "lowest_plasma_frequency_eV": 1.18, "highest_plasma_frequency_eV": 1.2, "resistivity_times_mean_free_path_along_best_axis_1e-16_ohm_m2": 164, "resistivity_times_mean_free_path_along_worst_axis_1e-16_ohm_m2": 167}, "structure": {"cell": {"a": 10.216, "c": 6.473}, "sites": [["La", "8h", 0.2001, 0.4025, 0], ["Y", "2a", 0, 0, 0], ["Sb", "2b", 0, 0, 0.5], ["Sb", "8h", 0.0981, 0.707, 0]], "relaxed_in": "r²SCAN+rVV10", "starting_structure": "a calculated one from the Alexandria database"}, "ground_state": {"method": "r²SCAN+rVV10", "program": "dft", "energy_above_hull_meV_per_atom": 13, "magnetic_order": "none"}, "notes_on_the_results": {"notes": ["The plasma frequency is 1.20 eV in the ab plane and 1.18 along c, with a root mean square of 1.19. On their own k-mesh, these sums have 0.086 states per eV and atom at the Fermi level.", "The resistivity times λ is 164 × 10⁻¹⁶ Ω m² in the ab plane and 167 along c, with a harmonic mean of 165.", "In this method it has few carriers, whose number rests on a slight overlap of the bands, so these figures are only rough.", "The remaining notes are on the crystal's structure and ground state.", "Spin–orbit coupling takes the ground state's density of states at the Fermi level from 0.09 to 0.11 per eV per atom."]}, "run_times": {"this_property": ["r²SCAN+rVV10 single point with band energies, 5 runs (10 atoms, 160 k-points): from 12 s (bands at 42 k-points) to 27 s (bands at 320 k-points) on 16 vCPUs (AMD EPYC), summing to 1.8 min.", "BoltzTraP2, band interpolation and Boltzmann transport, 3 runs (10 atoms, 5 bands): from 3 s (42 irreducible k-points) to 4 s (282 irreducible k-points) on 4 vCPUs (AMD EPYC), summing to 10 s.", "Together these used 29 vCPU-minutes."]}}